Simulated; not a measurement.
{"material": "amorphous SiO₂/largely crystalline HfO₂ with an oxide layer of 50% Sr and 50% Zr, at 10.9×10¹⁴ cations/cm²", "family": "thinner and thicker dipole layers between amorphous silica and largely crystalline hafnia", "design": {"dopant": "Zr", "codopant": "Sr", "share": 50, "cations": 12}, "added_cations_1e14_per_cm2": {"Sr": 5.44, "Zr": 5.44}, "method": "Learned potentials made this structure. NEP89 quenched the two films, and PET-MAD relaxed them, and then, with every mass set to 25 u, melted the middle of the stack at 5000 K, held it at 3200 K for 4.5 ps, cooled it to 1400 K in 9 ps and then to 100 K, and relaxed it. r²SCAN at 500 eV (PAW, Γ point, dipole correction) then relaxed it for up to 12 steps, towards 0.12 eV/Å. Atoms tagged 0 stayed where the potentials put them, and those tagged 2 moved as one body. The undoped stacks' and crystalline oxides' values were calculated beforehand in the DFT code, with the same PAW files. A threshold shift is the vacuum step of a blank, which is the same stack with a layer of HfO₂, less this stack's. The blank's layer has as many cations as this one. What HSE06 adds to the blank is taken from a blank with eight. No cell was tested for whether bonds still join the silica to the hafnia.", "check_against_measurements": "At this dose the method failed its check. With La, Al and Y, mean shifts from the blank were 0.37 V off, where predicting no shift gives 0.29, though the three came out in the measured order. From the stack with no layer, which wasn't the check's zero, they were 0.20 V off. The measured values were interpolated or scaled from other doses, and the other elements and quantities are unchecked at this one. Measured with Sr alone, in other stacks: the most negative of five caps of unknown dose (Kirsch et al., Applied Physics Letters, 2008), whose shifts were 0.25 to 0.6 V in size (Sivasubramani et al., VLSI Symposium 2007). No measured shift was compared for Zr.", "limits": "There is no silicon channel, gate metal or fixed charge, and the layer was put at the interface by hand. The potentials have no explicit long-range electrostatics. PET-MAD's energies favour large dipoles more than r²SCAN's do, so it probably exaggerates differences between layers. The slab's free faces can set its gap. The melt's height is fixed by an assumed volume for each oxide, which the added thickness mostly repeats.", "note": "This is one small glass. Its step scatters from glass to glass by 0.6 to 1.2 V, depending on the layer, so only the mean of many is a prediction. A state's shares are as the DFT code divides it among the atoms, and another division would give other shares.", "zero_of_the_shifts": "The blank only adds HfO₂ to HfO₂, which should shift nothing, yet its vacuum step lies 0.41 ± 0.05 V from that of the stack with no layer, for an unknown cause. So the zero of these shifts is unsure by about that much, and those from the blank were mostly more negative than the measured ones.", "threshold_shift_of_all_cells_V": {"mean": -0.906, "standard_error": 0.074, "cells": 127, "mean_from_the_stack_with_no_layer": -0.501}, "r2SCAN": {"vacuum_step_hafnia_less_silica_eV": -0.891, "slab_gap_eV": 4.358, "highest_filled_state_shares": {"Si": 0.0, "O": 0.94, "Hf": 0.03, "Zr": 0.01, "Sr": 0.01}, "lowest_empty_state_shares": {"Si": 0.02, "O": 0.34, "Hf": 0.02, "Zr": 0.6, "Sr": 0.01}, "threshold_shift_V": -0.474, "largest_force_left_eV_per_angstrom": 0.087, "dopants": {"Sr": {"effective_coordination_number": 5.58, "oxygen_bond_angstrom": 2.522, "share_of_its_oxygens_on_Si": 0.33, "share_of_its_oxygens_on_Hf": 0.52}, "Zr": {"effective_coordination_number": 4.99, "oxygen_bond_angstrom": 2.073, "share_of_its_oxygens_on_Si": 0.36, "share_of_its_oxygens_on_Hf": 0.44}}, "Si_O_Si_bridges": 41, "oxygens_on_one_Si": 14, "O_O_bonds": 0}, "structure_from_the_learned_potentials": {"cell_angstrom": [10.5, 10.5, 31.0], "elements": "Si O O O O Si Si O O O Si O Si O O Si Si O Si Si O O O O O O O Si O O Si O O O O O O O Si O Si Si O O Si O Si O O O O Si O O O O Si O O O Si O O Si O O Si O O Si Si Si O O O O Hf O O Hf Hf O O O O O Hf O O O O O Hf O O O Hf O O O O O O Hf O O Hf Hf Hf O O O O O Hf O O Hf Hf Hf O O Hf O O Hf O O O O Hf Hf O O Hf O Hf O Hf Hf O Hf Hf O O Zr O O Sr Sr Sr Sr O O Zr O O Sr Sr Zr O O O O O O O Zr Zr O O O O Zr", "tags": "111110100100100011010101010011010011110010011010100100100001111001011011112111211211121112121122212211112122121221111112222221212122112222122222111111111111111111111111111111", "positions_angstrom": [[7.924, 5.87, 12.488], [7.614, 0.294, 15.651], [0.434, 9.769, 12.16], [8.471, 4.496, 13.205], [9.091, 8.743, 18.97], [1.683, 9.349, 6.173], [9.136, 6.981, 9.888], [3.358, 4.165, 8.769], [4.925, 0.256, 5.931], [8.902, 8.475, 10.567], [9.61, 0.079, 6.358], [5.833, 0.377, 8.398], [3.318, 2.364, 11.691], [0.012, 7.313, 9.05], [5.95, 8.423, 5.602], [5.747, 9.278, 8.668], [8.31, 1.89, 10.285], [2.122, 1.33, 12.196], [7.364, 8.308, 6.446], [6.107, 1.426, 12.365], [2.105, 6.207, 8.017], [8.842, 8.607, 16.221], [8.967, 1.576, 6.18], [0.428, 4.362, 12.623], [4.511, 8.769, 7.722], [5.444, 8.951, 10.22], [7.072, 8.589, 8.029], [4.584, 9.181, 6.128], [9.057, 0.503, 10.664], [3.173, 9.585, 11.579], [1.116, 0.447, 8.478], [2.368, 6.288, 12.612], [8.209, 4.13, 6.87], [3.106, 8.949, 5.45], [7.814, 2.94, 16.064], [0.084, 7.847, 21.415], [6.814, 1.801, 10.955], [2.604, 8.714, 15.674], [8.014, 2.541, 7.102], [8.266, 6.064, 8.77], [7.016, 1.815, 15.257], [0.682, 6.831, 7.645], [0.907, 7.991, 6.567], [5.458, 1.897, 15.692], [4.756, 9.222, 11.666], [1.533, 2.036, 8.463], [9.569, 3.433, 12.585], [8.243, 2.182, 8.674], [1.41, 5.164, 10.323], [2.145, 10.183, 7.485], [6.48, 2.259, 6.694], [1.776, 10.367, 11.46], [10.131, 0.107, 7.915], [10.202, 5.732, 6.989], [6.446, 5.619, 11.867], [7.892, 6.78, 6.276], [8.597, 5.654, 7.22], [3.987, 2.076, 7.503], [8.492, 9.428, 6.038], [8.523, 9.667, 12.974], [1.678, 5.04, 11.923], [3.824, 6.23, 10.19], [9.156, 3.046, 11.056], [5.31, 1.259, 7.135], [0.48, 10.253, 5.479], [3.544, 1.978, 10.146], [3.064, 2.584, 8.702], [1.344, 10.411, 9.942], [4.746, 7.926, 12.647], [2.675, 5.5, 9.336], [2.389, 9.455, 17.153], [9.323, 9.687, 11.581], [9.236, 5.927, 19.541], [2.653, 0.547, 16.968], [1.938, 9.234, 23.736], [1.996, 7.913, 19.84], [7.048, 9.44, 19.799], [3.624, 7.776, 21.757], [8.936, 9.234, 23.735], [3.635, 9.165, 20.273], [1.85, 6.64, 21.429], [3.688, 8.908, 25.549], [0.23, 0.004, 21.864], [0.119, 5.325, 21.871], [2.081, 10.499, 19.936], [1.934, 1.261, 23.535], [0.104, 4.005, 20.146], [8.753, 3.104, 20.34], [1.888, 5.248, 19.947], [5.437, 3.982, 23.735], [5.481, 2.872, 20.012], [8.938, 3.986, 23.738], [5.298, 6.49, 21.435], [7.004, 5.856, 17.595], [3.687, 1.215, 25.489], [0.186, 6.467, 25.499], [3.689, 10.347, 24.018], [7.112, 5.552, 21.852], [7.188, 6.466, 25.494], [1.938, 3.986, 23.733], [9.822, 0.563, 19.572], [7.236, 0.507, 21.545], [3.71, 0.036, 21.901], [5.288, 1.404, 21.333], [0.19, 3.656, 25.548], [3.722, 5.237, 21.854], [5.437, 7.762, 25.125], [0.186, 10.349, 24.019], [8.67, 7.024, 17.782], [7.186, 3.656, 25.55], [0.281, 2.603, 21.72], [0.186, 8.91, 25.548], [8.935, 1.262, 23.538], [3.581, 2.554, 21.592], [3.639, 3.894, 19.972], [5.412, 8.001, 20.008], [3.359, 3.564, 17.979], [9.159, 1.415, 21.302], [8.877, 6.649, 21.418], [8.936, 7.762, 25.125], [8.938, 6.513, 23.541], [3.689, 6.466, 25.497], [5.437, 2.51, 25.124], [5.435, 1.261, 23.538], [0.187, 1.216, 25.491], [1.913, 1.403, 21.423], [7.185, 8.907, 25.549], [10.038, 6.182, 16.77], [5.435, 6.509, 23.541], [7.666, 8.197, 21.233], [8.937, 2.511, 25.124], [1.936, 7.763, 25.128], [10.4, 1.193, 16.777], [4.878, 5.588, 19.555], [0.188, 5.101, 24.025], [5.438, 9.232, 23.732], [3.688, 5.1, 24.023], [7.188, 1.215, 25.495], [0.378, 9.31, 19.99], [7.188, 5.098, 24.023], [1.936, 6.513, 23.544], [1.937, 2.511, 25.12], [7.188, 10.349, 24.021], [3.687, 3.657, 25.548], [6.748, 8.451, 17.994], [5.39, 6.938, 18.087], [1.752, 3.057, 15.75], [4.518, 5.713, 14.106], [4.074, 3.856, 15.658], [1.68, 6.378, 17.783], [7.316, 3.441, 18.472], [0.963, 0.92, 14.599], [0.13, 3.715, 18.121], [5.644, 10.355, 12.41], [4.499, 5.956, 12.083], [1.811, 2.682, 19.782], [9.0, 6.102, 11.253], [5.33, 0.044, 17.143], [9.87, 4.026, 15.625], [4.133, 7.515, 14.887], [7.466, 0.543, 18.449], [0.922, 9.121, 17.789], [4.05, 6.442, 16.636], [4.684, 2.217, 12.52], [7.03, 1.836, 13.598], [7.88, 7.04, 13.615], [9.858, 2.292, 13.637], [1.598, 2.368, 17.603], [7.702, 8.806, 14.605], [3.663, 8.849, 18.067], [5.212, 0.022, 19.826], [5.747, 8.537, 15.278], [2.977, 3.931, 11.979], [9.073, 10.409, 17.441]]}, "structure_after_r2SCAN": {"cell_angstrom": [10.5, 10.5, 31.0], "elements": "Si O O O O Si Si O O O Si O Si O O Si Si O Si Si O O O O O O O Si O O Si O O O O O O O Si O Si Si O O Si O Si O O O O Si O O O O Si O O O Si O O Si O O Si O O Si Si Si O O O O Hf O O Hf Hf O O O O O Hf O O O O O Hf O O O Hf O O O O O O Hf O O Hf Hf Hf O O O O O Hf O O Hf Hf Hf O O Hf O O Hf O O O O Hf Hf O O Hf O Hf O Hf Hf O Hf Hf O O Zr O O Sr Sr Sr Sr O O Zr O O Sr Sr Zr O O O O O O O Zr Zr O O O O Zr", "tags": "111110100100100011010101010011010011110010011010100100100001111001011011112111211211121112121122212211112122121221111112222221212122112222122222111111111111111111111111111111", "positions_angstrom": [[8.014, 5.632, 12.311], [7.332, -0.146, 15.498], [0.406, 9.611, 12.069], [8.552, 4.306, 13.099], [8.739, 8.039, 18.73], [1.683, 9.349, 6.173], [9.158, 6.926, 9.878], [3.358, 4.165, 8.769], [4.925, 0.256, 5.931], [8.803, 8.379, 10.54], [9.61, 0.079, 6.358], [5.833, 0.377, 8.398], [3.301, 2.234, 11.657], [0.012, 7.313, 9.05], [5.95, 8.423, 5.602], [5.747, 9.278, 8.668], [8.312, 1.797, 10.26], [2.105, 1.197, 12.128], [7.364, 8.308, 6.446], [6.089, 1.236, 12.344], [2.105, 6.207, 8.017], [8.482, 8.113, 15.97], [8.967, 1.576, 6.18], [0.528, 4.159, 12.59], [4.511, 8.769, 7.722], [5.435, 8.906, 10.186], [7.072, 8.589, 8.029], [4.584, 9.181, 6.128], [9.043, 0.395, 10.633], [3.149, 9.408, 11.608], [1.116, 0.447, 8.478], [2.428, 6.143, 12.817], [8.209, 4.13, 6.87], [3.106, 8.949, 5.45], [7.508, 2.442, 16.147], [-0.258, 7.041, 21.023], [6.826, 1.674, 10.962], [2.235, 8.173, 15.309], [8.014, 2.541, 7.102], [8.266, 6.064, 8.77], [6.756, 1.39, 15.224], [0.682, 6.831, 7.645], [0.907, 7.991, 6.567], [5.173, 1.388, 15.507], [4.738, 9.03, 11.635], [1.533, 2.036, 8.463], [9.66, 3.261, 12.465], [8.243, 2.182, 8.674], [1.464, 5.218, 10.398], [2.145, 10.183, 7.485], [6.48, 2.259, 6.694], [1.772, 10.224, 11.419], [10.131, 0.107, 7.915], [10.202, 5.732, 6.989], [6.656, 5.274, 11.48], [7.892, 6.78, 6.276], [8.597, 5.654, 7.22], [3.987, 2.076, 7.503], [8.492, 9.428, 6.038], [8.48, 9.491, 12.954], [1.755, 4.959, 11.982], [3.848, 6.218, 10.156], [9.219, 2.962, 10.928], [5.31, 1.259, 7.135], [0.48, 10.253, 5.479], [3.562, 1.92, 10.104], [3.064, 2.584, 8.702], [1.391, 10.335, 9.9], [4.817, 7.639, 12.442], [2.675, 5.5, 9.336], [2.047, 8.829, 16.816], [9.258, 9.571, 11.56], [8.71, 5.219, 19.123], [2.351, -0.075, 16.663], [1.65, 8.398, 23.349], [1.665, 7.157, 19.452], [6.71, 8.67, 19.479], [3.322, 6.986, 21.375], [8.649, 8.398, 23.347], [3.313, 8.401, 19.907], [1.55, 5.895, 21.063], [3.401, 8.071, 25.162], [-0.077, -0.804, 21.482], [-0.192, 4.529, 21.468], [1.786, 9.738, 19.579], [1.646, 0.425, 23.147], [-0.104, 3.203, 19.838], [8.53, 2.347, 19.977], [1.648, 4.504, 19.632], [5.149, 3.146, 23.348], [5.218, 2.112, 19.724], [8.65, 3.15, 23.351], [5.096, 5.774, 21.044], [6.636, 5.293, 17.074], [3.399, 0.379, 25.102], [-0.102, 5.631, 25.112], [3.401, 9.51, 23.631], [6.828, 4.656, 21.468], [6.9, 5.63, 25.107], [1.651, 3.149, 23.346], [9.617, -0.129, 19.212], [6.96, -0.336, 21.204], [3.416, -0.759, 21.535], [5.002, 0.617, 20.991], [-0.098, 2.82, 25.161], [3.516, 4.457, 21.464], [5.149, 6.925, 24.738], [-0.101, 9.512, 23.632], [8.294, 6.438, 17.392], [6.898, 2.82, 25.163], [0.016, 1.791, 21.38], [-0.101, 8.073, 25.161], [8.647, 0.426, 23.151], [3.306, 1.764, 21.265], [3.416, 3.169, 19.694], [5.038, 7.262, 19.589], [3.156, 2.952, 17.666], [8.868, 0.65, 20.931], [8.531, 5.849, 21.03], [8.649, 6.926, 24.738], [8.651, 5.677, 23.153], [3.401, 5.629, 25.11], [5.149, 1.674, 24.737], [5.147, 0.425, 23.151], [-0.101, 0.379, 25.104], [1.648, 0.612, 21.06], [6.898, 8.071, 25.162], [9.709, 5.631, 16.43], [5.147, 5.673, 23.154], [7.122, 7.254, 20.929], [8.65, 1.674, 24.737], [1.649, 6.927, 24.741], [10.112, 0.695, 16.496], [4.744, 4.823, 19.165], [-0.1, 4.264, 23.638], [5.15, 8.396, 23.345], [3.4, 4.263, 23.636], [6.9, 0.378, 25.108], [0.077, 8.55, 19.64], [6.9, 4.261, 23.636], [1.648, 5.677, 23.156], [1.65, 1.674, 24.733], [6.901, 9.512, 23.634], [3.399, 2.82, 25.161], [6.393, 7.787, 17.648], [5.026, 6.292, 17.672], [1.576, 2.517, 15.445], [4.698, 5.283, 13.796], [3.887, 3.374, 15.307], [1.354, 5.552, 17.419], [6.938, 3.191, 18.43], [0.689, 0.384, 14.382], [0.024, 3.193, 17.81], [5.63, 10.154, 12.414], [4.784, 5.659, 11.87], [1.587, 1.937, 19.447], [9.184, 5.995, 11.21], [5.014, -0.531, 16.902], [9.559, 3.397, 15.515], [3.76, 6.989, 14.514], [7.195, -0.209, 18.26], [0.561, 8.535, 17.444], [3.648, 5.831, 16.212], [4.661, 2.031, 12.478], [6.97, 1.645, 13.601], [7.697, 6.798, 13.367], [9.825, 2.011, 13.401], [1.445, 1.784, 17.264], [7.351, 8.484, 14.4], [3.312, 8.184, 17.699], [4.888, -0.725, 19.474], [5.363, 8.092, 15.017], [3.028, 3.822, 11.909], [8.844, 9.864, 17.227]]}, "run_times": ["melt and quench of 2 cells with the learned potential PET-MAD, 64 runs (174 atoms): 2,868 to 5,263 s each on 4 vCPUs (AMD EPYC, Intel Xeon).", "r²SCAN relaxation, 127 runs (174 atoms): 126 to 1,047 s each on 16 vCPUs (AMD EPYC, Intel Xeon).", "HSE06 single point, 4 runs (174 atoms): 421 to 773 s each on 16 vCPUs (AMD EPYC)."]}